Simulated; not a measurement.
{"title": "The residual resistivity of Pd2Si (Fe2P type) with vacancies on sites of Pd, 12.2 for each 100 of all its sites, which is 18% of its Pd sites", "composition, at.%": {"Si": 38.0, "Pd": 62.0}, "the perfect crystal": "Pd2Si (Fe2P type), P-62m (189)", "series": ["The residual resistivity of Pd2Si (Fe2P type) with vacancies on sites of Pd", "The residual resistivity of Pd2Si (Fe2P type) with defects, about 12 for each 100 of all the crystal's sites", "The residual resistivity of silicides with vacancies on sites of the other element, about 12 for each 100 of all the crystal's sites"], "method": "The Kubo–Greenwood formula, summed by our own script on the levels and velocities of plane-wave PAW DFT in VASP 6.6.1, in r²SCAN, PBEsol and LDA, all on structures that PBEsol relaxed at 400 eV on 2×2×2 k-points. Each method has one self-consistent run on each cell, on 8 other inequivalent k-points, at 400 eV, with a Gaussian smearing of 0.1 eV and the PBE PAW datasets Si and Pd. These cells have no spin, since PBEsol, begun with parallel moments, had kept none over 0.15 μB by the end of its relaxation, though its iterations can lose weak ones. A periodic cell conducts perfectly by itself, so each one's conductivity, as a mean over directions, was summed with an added scattering rate η of 0.1 to 0.5 eV (a Lorentzian's half width), and fitted to 1/(ρ + aη) + cη. The result is the cells' mean ρ, and the extrapolation is our own. The atoms are at rest, so it leaves out phonons, as well as grain boundaries, surfaces, spin–orbit coupling and localisation beyond the cell.", "structures found by": "Three supercells of different shapes each had 63 Si and 126 Pd sites. In each, 23 random Pd atoms were taken out. Each cell was shaken and relaxed on the learned potential PET-MAD, and PBEsol then relaxed its atoms and its cell. The disorder is frozen in, and wasn't annealed. We didn't calculate whether the crystal would hold so much, or would hold it in this form, so a real film may instead have other defects, clusters or a second phase.", "our tests": "We compared about 680 of our results with about 3 defects for each 100 sites, in PBEsol, with the dilute limit by another method and program, which they needn't match exactly. In hosts with ample carriers, about 530 defects with no spin gave a median of 0.99 times that limit, with four fifths between 0.78 and 1.22 times, and all between 0.3 and 2.5. Another 70 weak scatterers, whose limit is under 5 µΩ·cm, gave 0.8 to 2.3 times, and 34 that were run with spin 0.2 to 1.9. In semimetals and other hosts with few carriers, 46 gave 0.1 to 3.3 times. That leaves out the cases that we call unresolved and ten whose guests lay in another place, and no larger amount was compared. The functionals share these errors, so their spread is no bound on them.", "lab check": "This method narrowly passed its lab check on crystals. r²SCAN (or PBEsol, for three with moments) was off by a factor of 1.32 on average, where our limit for passing is 1.35, against the measured residual resistivities of 21 crystals with 2 to 26% of vacancies or solutes. It gave 0.6 to 1.3 times the measured value, but 3.5 times for one nitride whose perfect crystal is unstable. It put in the right order all ten pairs that differ only in amount, and whose measured values differ by over 20%. None had interstitials or exchanged atoms, and none was of NiAl, TiN, Ru, Mo, Rh or Ir.", "doubts": ["Some of these results are doubtful; see the notes after them."], "results": {"r²SCAN": {"the residual resistivity, in µΩ·cm": 57.2, "the same from each cell alone, µΩ·cm": [45.6, 54.9, 70.9], "the same from η of 0.2 to 0.6 eV, µΩ·cm": 67.8, "the same for the perfect crystal, which should give zero, µΩ·cm": 3.5, "states at the Fermi level, per eV and atom": 0.22, "the perfect crystal's states there": 0.18}, "PBEsol": {"the residual resistivity, in µΩ·cm": 58.1, "the same from each cell alone, µΩ·cm": [46.3, 56.3, 71.7], "the same from η of 0.2 to 0.6 eV, µΩ·cm": 69.0, "the same for the perfect crystal, which should give zero, µΩ·cm": 4.0, "states at the Fermi level, per eV and atom": 0.24, "the perfect crystal's states there": 0.19}, "LDA": {"the residual resistivity, in µΩ·cm": 58.1, "the same from each cell alone, µΩ·cm": [46.2, 56.3, 71.7], "the same from η of 0.2 to 0.6 eV, µΩ·cm": 68.9, "the same for the perfect crystal, which should give zero, µΩ·cm": 4.0, "states at the Fermi level, per eV and atom": 0.24, "the perfect crystal's states there": 0.19}}, "the methods' range, as % of their mean": 2, "the resistivity over the number of defects for each 100 of all the sites, µΩ·cm": {"r²SCAN": 4.7, "PBEsol": 4.8, "LDA": 4.8}, "each element's rough share of the states at the Fermi level within the atoms' spheres, in r²SCAN, %": {"Si": 19, "Pd": 81}, "the relaxed cells, in PBEsol": {"density, g/cm³": 8.58, "the perfect crystal's density, g/cm³": 9.61, "swelling over the perfect crystal with as many sites, % by volume (unsure by 0.5 points or more)": -6.0, "the largest principal strain of any cell against the perfect crystal, at equal volumes, % (unsure by up to 2 points)": 6.9, "rms move of the atoms from their sites, Å": 0.19, "shortest and typical distance from an atom of the first element to the nearest of the second, Å": {"Si–Si": [2.47, 3.09], "Si–Pd": [2.29, 2.38], "Pd–Pd": [2.69, 2.76]}}, "the first cell": {"vectors, Å": [[-0.01, -11.266, 6.507], [-9.634, 5.611, 6.485], [-9.68, -5.645, -9.764]], "atoms, Å": [["Si", -12.99, -7.48, 0.0], ["Si", -9.57, -9.51, 0.12], ["Si", -12.7, -11.33, 1.43], ["Si", -12.85, -7.48, 3.18], ["Si", -9.6, -9.33, 3.24], ["Si", -12.82, 0.11, -1.75], ["Si", -16.06, -1.85, -0.09], ["Si", -12.89, -3.78, -0.04], ["Si", -16.31, -5.65, 1.68], ["Si", -6.59, -7.66, -3.14], ["Si", -12.87, -3.76, 3.27], ["Si", -6.58, -11.35, -1.5], ["Si", -6.45, -7.51, 0.01], ["Si", -12.83, -3.78, 6.25], ["Si", -6.46, -11.4, 1.44], ["Si", -6.4, -7.53, 3.22], ["Si", -3.19, -9.33, 3.1], ["Si", -6.29, -11.33, 4.66], ["Si", -9.72, -13.24, 0.18], ["Si", -16.06, -9.3, 6.32], ["Si", -9.67, -5.81, -4.88], ["Si", -9.57, -1.9, -3.26], ["Si", -6.4, -3.93, -3.32], ["Si", -9.56, -5.76, -1.76], ["Si", -9.64, -1.9, -0.05], ["Si", -6.38, -3.67, 0.01], ["Si", -9.7, -5.72, 1.62], ["Si", -9.63, -1.9, 3.21], ["Si", -6.37, -3.78, 3.16], ["Si", -9.46, -5.41, 5.02], ["Si", -9.62, -1.8, 6.67], ["Si", -6.49, -3.77, 6.55], ["Si", -9.62, -5.6, 7.98], ["Si", -9.6, -1.85, 9.5], ["Si", -16.23, -9.35, -0.04], ["Si", -9.85, -5.61, 11.5], ["Si", -12.91, -7.59, 6.49], ["Si", -9.59, -9.41, 6.48], ["Si", -13.02, -0.02, 1.72], ["Si", -12.93, -7.56, 9.67], ["Si", -9.63, 1.88, 3.21], ["Si", -12.82, 0.01, 4.94], ["Si", -3.22, -1.85, -0.07], ["Si", -9.94, 1.92, 6.33], ["Si", -3.1, -5.58, 1.37], ["Si", -3.16, -1.9, 3.4], ["Si", -9.7, -9.39, -6.58], ["Si", -3.2, -5.68, 4.94], ["Si", -12.86, -7.58, -3.16], ["Si", -9.65, -9.57, -3.23], ["Si", -12.77, -11.36, -1.34], ["Si", -6.36, -7.57, 6.5], ["Si", -3.17, -9.43, 6.59], ["Si", -6.39, 0.02, 1.67], ["Si", -6.42, -7.49, 9.83], ["Si", -12.95, -3.92, -6.38], ["Si", -6.69, -0.08, 5.11], ["Si", -16.08, -1.81, -3.42], ["Si", -12.85, -3.74, -3.26], ["Si", -16.19, -5.46, -1.78], ["Si", -9.63, -13.06, -3.15], ["Si", -16.2, -9.39, 3.27], ["Si", -9.96, -5.69, -8.12], ["Pd", -15.39, -7.11, -0.05], ["Pd", -11.89, -9.59, 0.07], ["Pd", -8.16, -11.32, 3.12], ["Pd", -15.36, -7.19, 3.2], ["Pd", -11.94, -9.66, 2.99], ["Pd", -10.34, -11.16, 4.82], ["Pd", -14.06, -8.97, 4.8], ["Pd", -11.34, -5.75, -0.13], ["Pd", -8.82, -7.22, -6.65], ["Pd", -15.31, -4.1, 0.05], ["Pd", -13.54, -5.71, 1.62], ["Pd", -7.88, -9.09, -4.74], ["Pd", -14.29, -2.09, 1.77], ["Pd", -11.33, -5.62, 3.41], ["Pd", -15.26, -4.24, 3.3], ["Pd", -13.69, -5.91, 4.95], ["Pd", -7.92, -9.3, -1.7], ["Pd", -14.14, -2.14, 4.83], ["Pd", -11.38, -5.72, 6.37], ["Pd", -8.87, -7.22, -0.08], ["Pd", -5.61, -9.77, -0.04], ["Pd", -4.08, -11.59, 1.56], ["Pd", -7.77, -9.09, 1.59], ["Pd", -4.25, -7.84, 1.39], ["Pd", -11.44, -5.63, 9.66], ["Pd", -8.83, -7.07, 3.4], ["Pd", -5.5, -9.79, 3.07], ["Pd", -7.59, -9.1, 4.78], ["Pd", -4.39, -7.88, 4.86], ["Pd", -14.59, 0.07, -0.05], ["Pd", -8.79, -4.28, -6.51], ["Pd", -7.13, -5.94, -4.71], ["Pd", -11.03, -3.53, -5.02], ["Pd", -7.55, -13.49, 1.48], ["Pd", -11.89, -1.46, -3.35], ["Pd", -8.8, -4.16, -3.37], ["Pd", -7.11, -5.78, -1.82], ["Pd", -10.88, -3.41, -1.64], ["Pd", -7.44, -2.27, -1.84], ["Pd", -4.97, -5.55, -0.05], ["Pd", -12.09, -1.49, -0.02], ["Pd", -8.72, -4.16, -0.07], ["Pd", -7.15, -5.72, 1.63], ["Pd", -10.95, -3.5, 1.56], ["Pd", -7.66, -2.19, 1.6], ["Pd", -4.89, -5.66, 3.18], ["Pd", -11.98, -1.52, 3.28], ["Pd", -8.72, -4.13, 3.25], ["Pd", -10.69, -3.28, 5.07], ["Pd", -7.86, -2.25, 5.16], ["Pd", -4.9, -5.7, 6.62], ["Pd", -7.21, -5.5, 8.04], ["Pd", -10.94, -3.42, 7.9], ["Pd", -14.69, -11.19, 0.09], ["Pd", -2.29, -7.05, 3.15], ["Pd", -8.92, -4.1, 9.71], ["Pd", -16.93, -11.17, 1.68], ["Pd", -1.48, -9.13, 4.95], ["Pd", -17.55, -7.79, 1.62], ["Pd", -8.06, -0.05, -0.12], ["Pd", -12.02, -9.77, 6.56], ["Pd", -10.3, -0.08, 1.56], ["Pd", -14.3, 2.26, 1.66], ["Pd", -10.8, -7.86, 8.07], ["Pd", -8.18, 0.01, 3.34], ["Pd", -11.97, 1.46, 3.22], ["Pd", -10.38, -0.08, 5.1], ["Pd", -4.53, -3.38, -1.79], ["Pd", -11.09, 3.51, 4.91], ["Pd", -5.49, -1.4, -0.07], ["Pd", -10.35, 0.16, 7.86], ["Pd", -4.31, -3.37, 1.55], ["Pd", -1.48, -2.12, 1.57], ["Pd", -17.84, -5.6, -0.17], ["Pd", -5.61, -1.51, 3.35], ["Pd", -2.34, -4.19, 3.28], ["Pd", -10.27, -11.36, -4.78], ["Pd", -4.53, -3.51, 4.95], ["Pd", -10.81, -7.93, -4.77], ["Pd", -15.31, -7.2, -3.15], ["Pd", -11.98, -9.83, -3.07], ["Pd", -10.17, -11.4, -1.34], ["Pd", -14.14, -9.07, -1.53], ["Pd", -8.71, -7.15, 6.36], ["Pd", -5.48, -9.85, 6.48], ["Pd", -3.68, -0.08, 1.65], ["Pd", -7.66, -9.04, 8.14], ["Pd", -4.38, -7.89, 8.35], ["Pd", -8.8, -7.14, 9.85], ["Pd", -5.69, 1.46, 3.45], ["Pd", -13.51, -5.76, -4.9], ["Pd", -13.97, -2.18, -4.99], ["Pd", -11.37, -5.71, -3.21], ["Pd", -8.83, 3.99, 6.5], ["Pd", -15.31, -4.04, -3.4], ["Pd", -13.65, -5.57, -1.64], ["Pd", -14.17, -2.17, -1.73], ["Pd", -14.52, -11.13, 3.04], ["Pd", -11.98, -12.76, -3.09], ["Pd", -8.99, -15.35, -3.11], ["Pd", -16.76, -0.09, -1.76], ["Pd", -11.19, -14.9, -1.42], ["Pd", -7.85, -13.3, -1.43]]}, "notes_on_the_results": {"doubts": ["In our other runs, in r²SCAN, this crystal distorted easily beside a defect, so part of the value may come from the host's own distortion.", "A cell changed its shape by 7%, which a film's surroundings might not allow."]}, "run_times": ["relaxations with the learned potential PET-MAD, and not DFT, 4 runs (166 to 189 atoms): 47 to 55 s each on 4 vCPUs (AMD EPYC).", "PBEsol test for moments, in VASP, 4 runs (166 to 189 atoms): 964 to 1,687 s each on 32 vCPUs (AMD EPYC, Intel Xeon).", "PBEsol relaxation, in VASP, 5 runs (166 to 189 atoms): 778 to 3,423 s each on 32 vCPUs (AMD EPYC, Intel Xeon).", "r²SCAN single point with optical matrix elements, in VASP, 6 runs (166 to 189 atoms): 1,082 to 2,352 s each on 32 vCPUs (AMD EPYC).", "PBEsol single point with optical matrix elements, in VASP, 6 runs (166 to 189 atoms): 960 to 1,561 s each on 32 vCPUs (AMD EPYC, Intel Xeon).", "LDA single point with optical matrix elements, in VASP, 6 runs (166 to 189 atoms): 772 to 1,855 s each on 32 vCPUs (AMD EPYC, Intel Xeon)."]}